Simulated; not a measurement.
{"formula": "La2TiNbN5", "space_group": "Cmc2_1", "property": "band gap", "method": {"name": "HSE06, without phonons or spin–orbit coupling, but for the values that name the coupling", "program": "dft", "known_error": "In our tests on 150 semiconductors to which it gave 1 to 4 eV, HSE06 missed the measured gap by 0.3 eV on average, and was up to about 1 eV too narrow in ionic ones."}, "notes": ["HSE06's band edges were sought on its k-mesh, at points where the ground state's bands lie at or near their edges, and where its own levels pointed to a narrower gap. So a place that symmetry doesn't fix is usually taken from those bands, and is only rough.", "Coordinates of k are in the reciprocal axes of the conventional cell."], "values": {"band_gap_eV": 1.07, "gap_type": "indirect", "valence_top_at": "near k = (0.07, 0, 0)", "conduction_bottom_at": "zone-boundary point k = (0, 1, 0)", "least_direct_gap_eV": 1.39, "least_direct_gap_at": "near k = (0, 0.5, 0)", "band_gap_with_spin_orbit_eV": 1.07}, "structure": {"cell": {"a": 3.361, "b": 13.988, "c": 10.683}, "sites": [["La", "4a", 0, 0.1056, 0], ["La", "4a", 0, 0.1355, 0.3824], ["Ti", "4a", 0, 0.453, 0.2303], ["Nb", "4a", 0, 0.2195, 0.6668], ["N", "4a", 0, 0.0508, 0.6432], ["N", "4a", 0, 0.2804, 0.0354], ["N", "4a", 0, 0.3157, 0.2888], ["N", "4a", 0, 0.3547, 0.6842], ["N", "4a", 0, 0.4967, 0.8929]], "relaxed_in": "r²SCAN", "starting_structure": "a calculated one from the Alexandria database"}, "ground_state": {"method": "r²SCAN", "program": "dft", "energy_above_hull_meV_per_atom": 43, "band_gap_eV": 0.57, "magnetic_order": "none"}, "notes_on_the_results": {"notes": ["Spin–orbit coupling doesn't change the gap in r²SCAN on this structure, and so is taken not to change HSE06's."]}, "run_times": {"this_property": ["HSE06 single point with band energies (18 atoms, 80 k-points, bands at 3 k-points): 76 s on 16 vCPUs (AMD EPYC).", "r²SCAN+SOC single point with band energies (18 atoms, 80 k-points, with a search for the band edges over many further k-points): 2.3 min on 16 vCPUs (AMD EPYC).", "Together these used 57 vCPU-minutes.", "Of these, the runs added for a study of the band edges with spin–orbit coupling (methods run: r²SCAN+SOC) used 37 vCPU-minutes.", "A calculation may also rest on runs that weren't added for it."]}}